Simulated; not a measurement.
{"formula": "CsCeCu2As2", "space_group": "P-3m1", "property": "band gap", "method": {"name": "HSE06, without phonons or spin–orbit coupling", "program": "dft", "known_error": "In our tests HSE06 closed several narrow gaps, of up to 0.3 eV, and an optical one of 0.75 eV. A zero can also be false where the real crystal has a lower symmetry."}, "notes": ["The run keeps the crystal's symmetry, so it could miss a gap that needs orbitals or charges to order.", "The remaining notes are on the crystal's structure and ground state.", "r²SCAN leaves the 4f electron of trivalent Ce at the Fermi level, which can make an insulator a metal. A partly filled 4f shell has several states in r²SCAN, and a calculation can end in one that is up to 0.1 eV per atom above the lowest.", "r²SCAN can give a metal moments that are too large, or that the real one lacks, and can choose the wrong order."], "caution": "The crystal's structure or ground state is in some doubt; see the notes after the results.", "values": {"band_gap_eV": 0.0}, "structure": {"cell": {"a": 4.225, "c": 9.636}, "sites": [["Cs", "1a", 0, 0, 0], ["Ce", "1b", 0, 0, 0.5], ["Cu", "2d", "1/3", "2/3", 0.2968], ["As", "2d", "1/3", "2/3", 0.698]], "relaxed_in": "r²SCAN", "starting_structure": "a calculated one from the Alexandria database"}, "ground_state": {"method": "r²SCAN", "program": "dft", "energy_above_hull_meV_per_atom": 0, "band_gap_eV": 0.0, "magnetic_order": "ferromagnetic", "kind_of_order_is_decided_in_this_method": false}, "notes_on_the_results": {"notes": ["The valence and conduction bands overlap, by at least 0.10 eV.", "Neither spin has a gap at the Fermi level in HSE06.", "The remaining notes are on the crystal's structure and ground state.", "The magnetic order is undecided, since the lowest states are too close to rank with confidence.", "The ground state's bands, in r²SCAN, touch or overlap only slightly, and that functional can close a real gap."]}, "run_times": {"this_property": ["HSE06 single point with band energies, 2 runs (6 atoms, 144 k-points, bands at 6 k-points, spin-polarised): 5.7 to 8.8 min each on 16 vCPUs (Intel Xeon).", "PBEsol+U single point, 6 runs (6 atoms, 36 k-points, spin-polarised): 7 to 58 s each on 4 vCPUs (Intel Xeon), summing to 3.1 min.", "PBEsol+U search for the lowest filling of the orbitals (6 atoms, 36 k-points, spin-polarised, light settings): 11 s on 4 vCPUs (Intel Xeon).", "Together these used 4.1 vCPU-hours."]}}